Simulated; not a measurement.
{"formula": "KMnBr4", "space_group": "P-1", "property": "relaxed structure and formation energy", "method": {"name": "r²SCAN+U+rVV10 (U = 1.7 eV on Mn)", "program": "dft", "known_error": "On oxides and halides with a U in our tests, it missed measured formation enthalpies by 0.03 eV per atom and volumes by 2% on average. Its competing phases and elements may have used any of our builds. Put on one zero, their energies agreed within 0.13 meV per atom in nine of ten, but about one magnetic run in fifty ended in another state."}, "notes": ["A learned potential took the relaxation's first steps, and DFT finished it. No distortion of lower symmetry was looked for, except any that an order of spins or orbitals brings, so the crystal may be unstable against one.", "The hull is built from a list of measured and predicted phases of these elements, in the same method. Most of those were relaxed by a learned potential and then loosely by DFT, which in a few left the potential's cell as it was.", "The energies of the metals with a U, and of O₂, F₂ and Cl₂, each have a shift that is fitted to measured formation enthalpies.", "A label such as Br1 counts that element's sites, in the structure's order.", "The formation energy is relative to bcc K, Mn's fitted energy and solid Br₂.", "In our tests on five chlorides and bromides, the gap in r²SCAN with a U was up to 1.5 eV too narrow.", "r²SCAN+U+rVV10 can choose the wrong magnetic order, or give one to a crystal that really has none.", "With a U, an order of the d orbitals can distort a crystal far more than it really does."], "caution": "Some of these results are doubtful; see the notes after them.", "structure": {"cell": {"a": 6.664, "b": 7.582, "c": 8.276, "alpha": 99.39, "beta": 102.71, "gamma": 112.91}, "sites": [["K", "2i", 0.2316, 0.1224, 0.345], ["Mn", "2i", 0.3271, 0.5938, 0.1162], ["Br", "2i", 0.0104, 0.7448, 0.0105], ["Br", "2i", 0.2523, 0.583, 0.3933], ["Br", "2i", 0.3673, 0.0623, 0.7478], ["Br", "2i", 0.3887, 0.5859, 0.8289]], "relaxed_in": "r²SCAN+U+rVV10 (U = 1.7 eV on Mn)", "before_relaxation": {"source": "a calculated one from the Alexandria database", "space_group": "C2/c", "cell": {"a": 8.458, "b": 16.741, "c": 6.969, "beta": 112.86}, "sites": [["K", "4e", 0, 0.1722, 0.25], ["Mn", "4e", 0, 0.4412, 0.25], ["Br", "8f", 0.1794, 0.453, 0.6835], ["Br", "8f", 0.2073, 0.3397, 0.2455]]}}, "values": {"formation_energy_eV_per_atom": -1.248, "energy_above_hull_meV_per_atom": 67, "band_gap_eV": 0.52, "gap_is_direct": false, "least_direct_gap_eV": 0.64, "density_g_per_cm3": 3.81, "volume_Å3_per_atom": 30.08, "magnetic_order": "antiferromagnetic", "kind_of_order_is_decided_in_this_method": false, "net_moment_μB_per_formula_unit": 0.0, "dimensions_of_bonding": 3, "is_polar": false, "nearest_neighbours_Å": {"Mn–Br": 2.46, "K–Br": 3.22}, "neighbours": {"K": "8 Br at 3.22 to 3.63 Å [1 more Br at 4.23 Å]", "Mn": "6 Br at 2.46 to 2.82 Å [MnBr₆ octahedron, uneven bonds, angles 86 to 95°]", "Br1": "2 Mn at 2.52 and 2.82 Å (94° apart) and 2 K at 3.22 and 3.52 Å", "Br2": "1 Mn at 2.46 Å and 2 K at 3.27 and 3.39 Å", "Br3": "1 Mn at 2.47 Å and 3 K (1 at 3.41, 1 at 3.53 and 1 at 3.63 Å)", "Br4": "2 Mn at 2.50 and 2.73 Å (94° apart) and 1 K at 3.41 Å"}, "shortest_distances_of_other_pairs_Å": {"Mn–Mn": 3.83}, "lowest_mixture_of_other_formulas": [{"formula": "KMnBr3", "space_group": "Pnma", "share_of_atoms": 0.417, "formation_energy_eV_per_atom": -1.572, "structure_is_from": "the Materials Project"}, {"formula": "KBr3", "space_group": "Pnma", "share_of_atoms": 0.333, "formation_energy_eV_per_atom": -1.036, "structure_is_by_analogy": true}, {"formula": "MnBr2", "space_group": "P-3m1", "share_of_atoms": 0.25, "formation_energy_eV_per_atom": -1.259, "structure_is_from": "the Materials Project"}], "energy_above_that_mixture_meV_per_atom": 67}, "notes_on_the_results": {"notes": ["The crystal's relaxation began in space group C2/c with 12 atoms in the primitive cell, and didn't keep that symmetry.", "Through its 6 Br, Mn shares edges with 2 Mn. That count leaves out K.", "Another structure of this formula, one from Alexandria in space group C2/c, lies 39 meV per atom above the crystal.", "The magnetic order is undecided, since the lowest states are too close to rank with confidence.", "The gap depends on the order: in r²SCAN+U+rVV10 and on the same k-points, another state, with a net moment of 4.0 μB per formula unit, has a gap that is 0.21 eV narrower.", "Occupations of the d shells' natural orbitals, out of 1 for each spin, with U = 1.7 eV on Mn: Mn, majority 1.00 × 3, 0.99, 0.72 and minority 0.23, 0.13, 0.06, 0.05, 0.04.", "The electrons with a U may settle in several states, and this is the lowest that a search found in this cell. The orbitals with a U have less symmetry than the starting structure, and the atoms were free to follow.", "The band gap is indirect, from the zone-boundary point k = (0.5, 0, −0.5) to the zone-boundary point k = (0.5, −0.5, 0). The least direct gap lies at a point near k = (0.1, −0.21, 0.01). Here k is in the reciprocal axes of the conventional cell."]}, "run_times": {"relaxation_and_ground_state": ["The learned potential PET-OMat, first guess at the structure, which DFT may not use (12 atoms): 9 s on 4 vCPUs (AMD EPYC).", "r²SCAN+U+rVV10 single point, 2 runs (12 atoms, 24 k-points, spin-polarised): 18 to 23 s each on 4 vCPUs (Intel Xeon).", "r²SCAN+U+rVV10 single point, 66 runs (spin-polarised): from 5 s (12 atoms, 48 k-points, light settings) to 80 s (12 atoms, 60 k-points, light settings) on 16 vCPUs, summing to 22 min.", "r²SCAN+U+rVV10 search for the lowest filling of the orbitals, 3 runs (spin-polarised, light settings): from 30 s (12 atoms, 8 k-points) to 89 s (12 atoms, 6 k-points) on 4 vCPUs (Intel Xeon), summing to 3.0 min.", "r²SCAN+U+rVV10 relaxation, 9 runs (spin-polarised): from 13 s (12 atoms, 48 k-points, 2 steps) to 93 s (24 atoms, 30 k-points, 13 steps) on 16 vCPUs (Intel Xeon), summing to 7.3 min.", "r²SCAN+U+rVV10 single point with band energies, 3 runs (12 atoms, 120 k-points, spin-polarised): from 30 s (bands at 67 k-points) to 43 s (bands at 203 k-points) on 16 vCPUs (Intel Xeon), summing to 1.7 min.", "Together these used 8.5 vCPU-hours."]}}